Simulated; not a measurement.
{"step": "Al(C2H5)3* + Ti(CH3)Cl3* → Al(C2H5)3Cl* + Ti(CH3)Cl2*", "face": "γ-TiAl(110)", "about": "Part of a network of reactions for the thermal atomic layer deposition of TiAl on itself. The slab was cut from the crystal at rev-vdW-DF2's lattice (a = 2.808, c = 4.064 Å), and is 8.4 Å thick, with its lowest 57% of atoms held and Al outermost. Its indices are those of the usual four-atom cell, whose a is √2 times that one. In rev-vdW-DF2 it had the lowest surface energy, by only 1 to 3%, of 8 endings of 5 low-index faces that aren't polar, each in its smallest cell, at chemical potentials midway between those of the film's equilibria with its two neighbouring solids. In rev-vdW-DF2's tests of this slab with Cl, CO and an adatom, a finer k-mesh than the energies' moved an energy of adsorption by up to 0.02 eV (1.3%), a wider cell (where the site was the same) by 0.02 eV (1.4%), and more held layers by 0.09 eV (6.0%), where the percentages are of those energies' mean size. The film is taken to be this form of the crystal, though it may grow in another, or be amorphous. The clean slab has no moment in rev-vdW-DF2, but r²SCAN+rVV10 has a magnetic state that is 5 meV an atom lower, which isn't used.", "method": "Plane-wave PAW DFT in our DFT code. rev-vdW-DF2 made the structures and vibrations, from starts that learned potentials proposed, and r²SCAN+rVV10, optB88-vdW and RPBE are single points on those structures. optB88-vdW is close kin to rev-vdW-DF2, so their agreement shows little, and RPBE has no dispersion, so it binds large fragments too weakly. A star marks what is adsorbed. Each fragment is alone in its cell on a clean face, where a film that grows is crowded and rough. Energies are electronic, with no zero-point energy unless they say so. The slab is Al64Ti48, with its lowest 64 atoms held, in a cell of 1.83 nm² by 27.5 Å, with a dipole correction. Its k-mesh is 2×2 shifted for structures and 2×2 shifted for energies, which are extrapolated from a Gaussian smearing of 0.2 eV. Each energy had a search for lower electronic states. rev-vdW-DF2's also tested for a magnet, and the other methods have spin only where it found one. Wavenumbers are with the slab held still, so by the reduced mass the stretch of a bond to one of its atoms is too low, by up to about half where that atom is much the lighter. Reactants and products are each at their lowest found, and apart, from runs that aren't among those timed here. For a metal complex that any cycle doses, a whole silane, H2, O2, O3 and N2O, that is only among the forms in which it lands from the gas. Atoms count as bonded within 1.22 times the sum of their covalent radii plus 0.1 Å, and hollows of different stacking aren't told apart.", "search": "The learned potential PET-MAD began 36 scans and 80 guesses with the bonds half made, and refined the lowest, which it also tried at 24 other places. Another learned potential climbed from 32 copies of the lowest tops. DFT tried 1 of the lowest paths, and a lower one may exist. Moves between sites and conformers are taken to be faster than the step. One calculator jumped between all these structures, which is the likely cause of any warning on its trajectory's energy.", "known_errors": ["Against 15 barriers of small molecules on Ru, Rh, Ir and NiAl, derived from measurements (three are those of functionals that match molecular beams, one of them RPBE), the mean absolute error was 0.41 eV (46% of the mean size) in rev-vdW-DF2, 0.50 (55%) in r²SCAN+rVV10, 0.35 (39%) in optB88-vdW and 0.16 (18%) in RPBE. On average rev-vdW-DF2 put the 7 from the gas 0.56 eV (77%) too low, the 5 splittings on the surface 0.29 eV (31%) too low and the 3 recombinations 0.28 eV (22%) too high. In rev-vdW-DF2, 29 differences between them of over 0.2 eV (0.87 on average) were 58% off, and 86% had the right sign. So rev-vdW-DF2 missed our pass mark (0.2 eV and 25%, with differences under 50% off and 85% right in sign). RPBE met it. Trends between faces are barely tested. No measured case had a halogen, a precursor or a large ligand, or was on Mo or a silicide.", "In all 26 whole reactions that were checked against tabulated enthalpies (of metal halides, carbonyls and RuO₄), all four methods put the way from the gaseous precursor to the film too far uphill, by a mean 1.6 to 1.9 eV a molecule (47% to 57% of the mean size). Their spread doesn't show this error, and how it's shared among the steps is unknown.", "A random 162 steps were searched again on PET-MAD alone, about three times as hard and from another seed. In rev-vdW-DF2 its top was over 0.1 eV lower (about 14% of a typical barrier) in 24, and that much higher in 11. Only 10 of the lower ones were converged saddles that lead to the products, and those were at most 0.5 eV lower.", "As a test of the program alone, VASP made r²SCAN+rVV10 single points on the same structures for 1099 steps of smaller fragments without spin. Its barriers differed from our DFT code's by a mean 0.004 eV (0.6% of their mean size), and by at most 0.03."], "outcome": "The top is a saddle that was converged on DFT's forces, with a negative curvature along its mode. DFT relaxations from its two sides gave the structures before and after it. Those could stop at 0.05 eV/Å, so either may be a shelf and no true minimum. It's the highest point of a path of several stages, not all of which DFT followed.", "top_above_the_reactants_eV": {"rev-vdW-DF2": 0.76, "r²SCAN+rVV10": 1.01, "optB88-vdW": 0.6, "RPBE": 0.45, "range": "0.56 eV, 79% of their mean size (0.41 eV without RPBE)"}, "reaction_energy_eV": {"rev-vdW-DF2": 0.5, "r²SCAN+rVV10": 0.7, "optB88-vdW": 0.35, "RPBE": 0.0, "range": "0.70 eV, 181% of their mean size (0.35 eV without RPBE)", "signs": "too near zero to tell"}, "rates": {"about": "By transition-state theory, at kT/h over the highest in free energy of the top and the two sides, with no tunnelling, diffusion or count of equivalent paths. Where two fragments meet, a constant is per site, and is to be multiplied by both coverages. The adsorbate's atoms vibrate harmonically on a rigid slab, with imaginary modes and those under 50 cm⁻¹ raised to that, which understates the entropy of what is loosely bound.", "°C": [200, 300, 400], "forward": {"rev-vdW-DF2_zero_point_change_to_the_top_eV": -0.04, "rev-vdW-DF2_prefactor_over_the_top_at_300_°C_per_s": "3.0e+14", "log10_rate_constant_per_s": {"rev-vdW-DF2": [6.8, 8.1, 9.1], "r²SCAN+rVV10": [4.1, 6.0, 7.3], "optB88-vdW": [8.5, 9.6, 10.4], "RPBE": [10.1, 10.9, 11.4], "range": [6.0, 4.9, 4.1], "range_without_RPBE": [4.4, 3.6, 3.1]}}, "backward": {"rev-vdW-DF2_zero_point_change_to_the_top_eV": -0.02, "rev-vdW-DF2_prefactor_over_the_top_at_300_°C_per_s": "8.1e+12", "log10_rate_constant_per_s": {"rev-vdW-DF2": [10.3, 10.8, 11.1], "r²SCAN+rVV10": [9.8, 10.4, 10.8], "optB88-vdW": [10.5, 10.9, 11.3], "RPBE": [8.3, 9.1, 9.7], "range": [2.2, 1.8, 1.6], "range_without_RPBE": [0.7, 0.5, 0.5]}}}, "in_rev-vdW-DF2": {"apart": {"Al(C2H5)3*": "Al to 2 Al and 1 Ti; C to 1 Al (×2)", "Ti(CH3)Cl3*": "Ti to 4 Al and 1 Ti; C to 1 Al; Cl to 1 Al (×3)", "Al(C2H5)3Cl*": "C to 1 Al; Cl to 1 Al", "Ti(CH3)Cl2*": "Ti to 4 Al and 1 Ti; C to 1 Al; Cl to 1 Al (×2)"}, "along_the_path": {"before": {"eV_against_the_top_on_the_structures_mesh": -0.4, "parting_Ti23–Cl30_Å": 2.49, "forming_Al1–Cl30_Å": 2.66, "bonded": "Ti to 4 Al and 1 Ti; C to 1 Al; Cl to 1 Al (×3)"}, "top": {"eV_against_the_top_on_the_structures_mesh": 0.0, "parting_Ti23–Cl30_Å": 3.43, "forming_Al1–Cl30_Å": 2.52, "bonded": "Ti to 4 Al and 1 Ti; C to 1 Al; Cl to 1 Al (×2); Cl to 2 Al"}, "after": {"eV_against_the_top_on_the_structures_mesh": -0.28, "parting_Ti23–Cl30_Å": 4.74, "forming_Al1–Cl30_Å": 2.46, "bonded": "Ti to 4 Al and 1 Ti; C to 1 Al; Cl to 1 Al (×3)"}}, "at_the_top": {"bonds_to_the_slab_Å": {"Ti23–Ti(s)": [2.66], "Ti23–Al(s)": [2.71, 2.85, 2.96, 3.0], "C24–Al(s)": [2.22], "Cl28–Al(s)": [2.41], "Cl29–Al(s)": [2.37], "Cl30–Al(s)": [2.59, 2.69]}, "own_bonds_Å": {"Al1–C2": 2.0, "C2–C5": 1.54, "Al1–C9": 1.98, "C9–C12": 1.54, "Al1–C16": 2.0, "C16–C19": 1.53, "Ti23–C24": 2.24, "Ti23–Cl28": 2.42, "Ti23–Cl29": 2.42, "Al1–Cl30": 2.52}, "bader_charge_e": -1.96, "bader_charges_e": {"Al1": 2.25, "C2": -0.64, "C5": 0.03, "C9": -0.64, "C12": 0.04, "C16": -0.61, "C19": 0.01, "Ti23": 1.12, "C24": -0.71, "Cl28": -0.76, "Cl29": -0.75, "Cl30": -0.86}, "work_function_eV": {"clean": 4.27, "with_it": 4.61}, "d_band_centre_of_the_bonded_atoms_when_clean_eV": 1.13, "largest_move_of_a_slab_atom_Å": 0.16, "wavenumbers_cm-1": "49i 28 38 40 46 55 61 70 76 79 85 97 106 118 119 122 132 148 154 161 166 174 184 190 214 222 227 244 253 262 278 318 324 416 480 535 564 574 575 618 643 644 880 890 904 913 930 937 982 988 998 1121 1166 1178 1195 1206 1209 1220 1344 1346 1357 1363 1364 1382 1382 1397 1430 1438 1442 1446 1450 1458 2755 2783 2808 2832 2893 2898 2900 2922 2923 2928 2935 2945 2945 2966 2978 2981 2987 3007", "structure_Å": "Al1 0.00 0.00 3.93; C2 1.87 -0.58 3.54; H3 1.86 -1.03 2.52; H4 2.10 -1.43 4.21; C5 2.99 0.47 3.64; H6 3.99 0.06 3.39; H7 3.06 0.88 4.65; H8 2.82 1.32 2.96; C9 -0.48 1.06 5.54; H10 -0.31 0.40 6.41; H11 -1.57 1.24 5.52; C12 0.26 2.39 5.75; H13 -0.06 2.90 6.68; H14 1.35 2.26 5.81; H15 0.07 3.09 4.92; C16 -1.40 -1.20 3.14; H17 -1.05 -1.33 2.09; H18 -1.36 -2.21 3.60; C19 -2.83 -0.66 3.17; H20 -3.55 -1.30 2.62; H21 -3.22 -0.58 4.19; H22 -2.89 0.36 2.73; Ti23 -1.18 5.01 1.45; C24 0.90 5.20 2.28; H25 0.19 5.18 3.14; H26 1.47 4.26 2.32; H27 1.57 6.04 2.54; Cl28 -3.16 4.09 2.49; Cl29 -1.61 7.18 2.41; Cl30 -0.11 1.84 2.21; Ti(s) -1.28 4.99 -1.21; Al(s) -1.43 2.42 -0.06; Al(s) -3.65 4.05 0.14; Al(s) -1.21 7.52 0.10; Al(s) 1.07 5.79 0.15; Al(s) 0.89 0.85 0.04"}}, "notes": ["Whatever has over nine atoms other than H is in a wider cell than the rest. Each energy is taken against its own cell's clean slab."], "doubts": ["Some of these results are doubtful; see the notes after them."], "notes_on_the_results": {"doubts": ["Ti(CH3)Cl2* has a moment, but r²SCAN+rVV10 would make the whole slab a magnet. So that method ran without spin, and its energy includes rev-vdW-DF2's change with spin, of -0.01 eV.", "Ti(CH3)Cl2* has a moment in RPBE that differs from rev-vdW-DF2's by over 2 μB, so that energy may include the slab's own magnetism."]}, "run_times": ["a search for a fragment's poses with the learned potential PET-MAD (134 atoms): 4,304 s on 16 vCPUs (Intel Xeon).", "a search for a step's saddles with the learned potential PET-MAD (142 atoms): 7,542 s on 16 vCPUs (Intel Xeon).", "rev-vdW-DF2 search for a saddle and its ends in our DFT code, with the learned potential PET-MAD choosing the steps (142 atoms): 5,132 s on 16 vCPUs (AMD EPYC).", "rev-vdW-DF2 relaxation of a slab in our DFT code (112 atoms): 58 s on 16 vCPUs (AMD EPYC).", "rev-vdW-DF2 single point on a slab in our DFT code, with a search for lower electronic states, 3 runs (112 to 142 atoms): 32 to 740 s each on 16 vCPUs (AMD EPYC).", "r²SCAN+rVV10 single point on a slab in our DFT code, with a search for lower electronic states, 2 runs (112 to 142 atoms): 96 to 174 s each on 16 vCPUs (AMD EPYC).", "optB88-vdW single point on a slab in our DFT code, with a search for lower electronic states, 2 runs (112 to 142 atoms): 53 to 59 s each on 16 vCPUs (AMD EPYC).", "RPBE single point on a slab in our DFT code, with a search for lower electronic states, 2 runs (112 to 142 atoms): 35 to 38 s each on 16 vCPUs (AMD EPYC).", "searches for saddles and their ends with a learned potential, and not DFT (142 atoms): 41 s on one shared H100.", "rev-vdW-DF2 force constants of an adsorbate by finite differences in our DFT code, 5 runs (142 atoms): 935 to 2,235 s each on 16 vCPUs (AMD EPYC, Intel Xeon)."]}